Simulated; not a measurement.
{"formula": "BaCa3Zn2", "space_group": "P4mm", "property": "surface energy and work function", "of": {"face": "(1 0 1)", "terminations": ["Zn, with Zn at 0.15 Å and BaCa at 1.38 Å beneath it as cut", "Ca, with Ca at 0.11 Å and BaCa at 1.02 Å beneath it as cut"]}, "method": {"name": "r²SCAN on a slab", "program": "dft", "known_error": "In our r²SCAN tests, work functions were 0.2 eV too low on average and up to 0.7 (37 faces of 16 crystals), and five elements' mean surface energies within 21% of measurement; compounds' are untested."}, "notes": ["The surface stress is rough: in our test on one face of a metal, it went from 0.8 to 1.9 N/m with the mesh and the thickness.", "The cut breaks 11.1 Ca–Zn (3.12 to 3.21 Å), 9.2 Ca–Ca (3.80 to 3.99 Å), 3.7 Ba–Ca (4.42 Å), 3.7 Ba–Zn (3.46 Å) and 1.8 Ba–Ba (3.80 Å) bonds per nm², for the two new faces together.", "The slab's two sides differ, so its energy and stress are their means, and any pair of numbers is in the order of the terminations.", "The slab is bare and stoichiometric. A learned potential (PET-OMat) chose its cut and starting positions, from which r²SCAN relaxed it, with its middle held. A reconstruction may have been missed, and no other thickness was tried."], "caution": "Some of these results are doubtful; see the notes after them.", "values": {"mean_surface_energy_J_per_m2": 0.68, "work_function_eV": [3.12, 2.83], "mean_tensile_surface_stress_averaged_over_directions_N_per_m": -0.3, "outer_atoms_move_out_from_slab_middle_A": [{"Zn": -1.06}, {"Ca": -0.08}]}, "structure": {"cell": {"a": 3.804, "c": 13.717}, "sites": [["Ba", "1a", 0, 0, 0], ["Ca", "1a", 0, 0, 0.2744], ["Ca", "1b", 0.5, 0.5, 0.4896], ["Ca", "1b", 0.5, 0.5, 0.7446], ["Zn", "1a", 0, 0, 0.6174], ["Zn", "1b", 0.5, 0.5, 0.1588]], "relaxed_in": "r²SCAN", "starting_structure": "a calculated one from the Open Quantum Materials Database", "slab": {"atoms": 24, "thickness_A": 14.7, "surface_cell": {"a": 3.8, "b": 14.23, "gamma": 90.0}}}, "ground_state": {"method": "r²SCAN", "program": "dft", "energy_above_hull_meV_per_atom": 22, "magnetic_order": "none"}, "notes_on_the_results": {"notes": ["Relaxing forms new Zn–Zn bonds of 2.55 Å.", "It moves Zn atoms by up to 1.1 Å, so the values are of a face that has rearranged, and may no longer end as it was cut.", "Another cut of this face gives 0.66 J/m², as the mean of its two sides."]}, "run_times": {"this_property": ["The learned potential PET-OMat, first guess at the structure, which DFT may not use (6 atoms): 8 s on 4 vCPUs (Intel Xeon).", "The learned potential PET-OMat, screening and relaxations of candidate slabs, 3 runs (at most 112 atoms): from 34 s (1 face) to 2.4 min (14 faces) on 16 vCPUs (Intel Xeon), summing to 3.9 min.", "r²SCAN relaxation in a fixed cell (6 atoms, 100 k-points, cell with vacuum, 4 steps): 33 s on 4 vCPUs (Intel Xeon).", "r²SCAN relaxation in a fixed cell, 4 runs (cell with vacuum, 5 steps): from 54 s to 2.2 min (both of those: 24 atoms, 30 k-points) on 16 vCPUs, summing to 6.3 min.", "r²SCAN single point, 4 runs (6 atoms): from 38 s (225 k-points, cell with vacuum) to 2.1 min (1,080 k-points) on 4 vCPUs (Intel Xeon), summing to 5.2 min.", "r²SCAN single point, 5 runs: from 23 s (12 atoms, 540 k-points) to 2.0 min (24 atoms, 60 k-points, cell with vacuum) on 16 vCPUs, summing to 6.4 min.", "Together these used 4.8 vCPU-hours.", "These runs were for 5 cuts of its faces together."]}}